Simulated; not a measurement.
{"material": "amorphous Hf₉₅Zr₅ oxide", "family": "optical oxide films and glasses", "design": {"base": "Hf", "second": "Zr", "second_percent": 5, "third": null, "third_percent": 0, "fourth": null, "fourth_percent": 0}, "nominal_atomic_percent": {"Hf": 31.67, "O": 66.67, "Zr": 1.67}, "method": "One cell of this glass, which learned potentials quenched from the melt and DFT then relaxed. One cell's values scatter about the glass's. Springs kept the hot anions from pairing. So fast a quench leaves more disorder than a real glass has, and the composition may really crystallise or unmix. VASP then calculated the cells in r²SCAN+rVV10 at one k-point, without spin. A cell counts as relaxed if no force is over 0.15 eV/Å. A learned potential proposes how the ions follow a strain or a field, and directions in which it slides are pinned. That can leave one cell's modulus a fifth too high. The moduli are Voigt's averages, an upper bound. Neighbours are counted within 1.32 times the cation's usual distance to its three nearest anions, and their means are over the cations. The mean bond length averages each kind of bond's median. The formation energy is from the elements' crystals and molecules, whose runs had their own cutoff and k-meshes, with no correction. The electrons' responses are plain r²SCAN's. The spectrum is of independent electrons on a finer mesh, with the empty bands raised by HSE06's shift. Tauc's line is fitted where α is 30,000 to 200,000 per cm, and no gap is given where it ends well below the cells' lowest transitions. The index is at 633 nm, from ε∞ in a finite field, with that spectrum's dispersion.", "check_against_measurements": {"summary": "Against measurements on dense films and bulk glasses of oxides and oxynitrides, this method's mean error, and its root-mean-square error in a change, were: density 1% low and 5% (45 cases); Young's modulus 18% low and 21% (29 cases); index 1% high and 3% (34 cases); dielectric constant κ 3% low and 37% (76 cases); Tauc gap 13% low and 23% (31 cases, and 1 with no value). Over amorphous materials of all sorts, they were 1% high and 2% for 50 bond lengths, and 1% high and 13% for 53 coordination numbers. No formation energy or thermal conductivity was compared.", "properties": {"density": {"bar": "met", "least_change_taken_as_resolved": "12%"}, "Young's modulus": {"bar": "missed, with an error in a change of 21% (23% among films), against a bar of 11% and 64% for predicting no change", "least_change_taken_as_resolved": "26%"}, "refractive index": {"bar": "missed, with an error in a change of 4.1% among films, against a bar of 3.5% and 19% for predicting no change", "least_change_taken_as_resolved": "7%"}, "dielectric constant κ": {"bar": "missed, with an error in a change of 37% (45% among films), against a bar of 15% and 90% for predicting no change", "least_change_taken_as_resolved": "57%"}, "Tauc gap": {"bar": "missed, with an error in a change of 23%, against a bar of 9% and 39% for predicting no change", "least_change_taken_as_resolved": "26%"}, "mean bond length": {"bar": "missed, with an error in a change of 2.7% among films, against a bar of 2% and 22% for predicting no change", "least_change_taken_as_resolved": "4%"}, "mean coordination number": {"bar": "missed, with an error in a change of 13% (15% among films), against a bar of 10% and 69% for predicting no change", "least_change_taken_as_resolved": "17%"}}}, "atoms_in_the_cell": {"Hf": 31, "O": 66, "Zr": 2}, "density_g_per_cm3": 9.455, "youngs_modulus_gpa": 148.121, "mean_coordination": 6.667, "mean_bond_length_angstrom": 2.111, "formation_energy_ev_per_atom": -3.722, "bulk_modulus_gpa": 144.68, "shear_modulus_gpa": 55.711, "failures": [], "structure_from_the_learned_potential": {"cubic_cell_side_angstrom": 10.628, "positions_angstrom": {"Hf": [[5.911, 10.098, 3.397], [2.673, 6.741, 4.625], [10.61, 4.84, 8.412], [8.015, 6.798, 3.112], [8.963, 1.514, 8.688], [1.048, 3.058, 4.801], [1.668, 4.751, 1.946], [1.075, 1.915, 0.204], [6.29, 9.778, 7.464], [4.22, 1.346, 5.692], [9.388, 10.007, 1.407], [4.366, 4.176, 0.151], [8.536, 7.412, 7.196], [8.38, 1.226, 5.503], [1.311, 1.467, 7.538], [0.35, 9.062, 8.626], [7.762, 4.592, 0.5], [3.197, 4.569, 7.6], [9.415, 2.873, 2.615], [9.67, 6.929, 0.285], [5.468, 6.715, 6.07], [2.44, 9.516, 2.159], [2.679, 6.952, 10.242], [4.359, 1.405, 8.856], [3.088, 8.696, 6.934], [8.59, 4.527, 5.495], [4.824, 7.224, 2.22], [6.72, 1.11, 0.501], [6.065, 6.976, 9.397], [5.788, 4.227, 3.767], [6.384, 3.781, 7.987]], "O": [[6.432, 5.59, 2.198], [8.127, 3.247, 6.987], [0.518, 9.524, 2.935], [1.644, 5.217, 3.946], [4.97, 7.993, 7.816], [7.745, 2.794, 1.494], [8.773, 10.194, 4.54], [9.586, 5.617, 6.834], [2.521, 3.377, 0.555], [9.159, 8.024, 2.062], [2.079, 7.962, 8.552], [2.383, 0.791, 1.415], [8.479, 0.427, 10.357], [5.684, 1.985, 7.264], [1.636, 10.115, 7.329], [4.604, 5.914, 4.134], [10.139, 8.898, 10.537], [7.938, 0.355, 7.367], [1.783, 5.284, 8.987], [4.447, 3.47, 8.887], [2.413, 1.314, 9.367], [5.856, 0.081, 9.397], [1.562, 8.229, 5.421], [6.957, 5.939, 7.654], [7.465, 10.279, 1.903], [8.992, 5.378, 1.957], [2.09, 2.949, 3.114], [10.236, 1.212, 1.544], [1.248, 3.936, 6.735], [5.088, 4.644, 6.588], [0.155, 3.572, 1.307], [6.19, 0.286, 5.303], [0.077, 0.422, 9.148], [10.038, 1.552, 6.761], [9.894, 8.89, 6.898], [4.818, 2.027, 0.196], [10.044, 1.837, 4.223], [6.184, 4.867, 9.951], [6.956, 8.2, 6.134], [4.105, 5.851, 9.172], [4.271, 8.234, 5.281], [7.638, 6.776, 0.096], [4.807, 7.542, 0.229], [9.316, 4.93, 9.957], [3.842, 0.336, 3.88], [3.209, 2.385, 7.235], [0.954, 6.28, 0.744], [4.503, 2.86, 4.446], [9.215, 7.247, 4.75], [1.957, 1.432, 5.481], [2.857, 7.578, 2.846], [4.528, 9.272, 2.162], [6.448, 8.046, 3.219], [4.237, 10.43, 7.235], [7.569, 3.0, 4.33], [7.419, 8.424, 8.62], [3.227, 6.347, 6.565], [0.072, 2.847, 9.047], [7.084, 5.649, 4.812], [7.43, 2.677, 9.544], [5.745, 1.194, 2.385], [9.977, 4.255, 4.158], [2.247, 8.754, 0.415], [10.059, 7.082, 8.832], [3.427, 5.68, 1.233], [4.855, 3.683, 2.079]], "Zr": [[10.308, 8.915, 4.736], [3.81, 1.903, 2.428]]}}, "structure_relaxed_by_dft": {"cubic_cell_side_angstrom": 10.595, "positions_angstrom": {"Hf": [[5.88, 10.044, 3.397], [2.663, 6.727, 4.606], [10.587, 4.83, 8.391], [7.992, 6.772, 3.112], [8.934, 1.504, 8.674], [1.052, 3.057, 4.781], [1.663, 4.74, 1.939], [1.06, 1.914, 0.221], [6.272, 9.758, 7.433], [4.185, 1.331, 5.659], [9.35, 9.968, 1.419], [4.353, 4.164, 0.142], [8.522, 7.387, 7.176], [8.338, 1.231, 5.494], [1.3, 1.477, 7.521], [0.358, 9.037, 8.616], [7.729, 4.57, 0.501], [3.201, 4.562, 7.571], [9.372, 2.864, 2.607], [9.637, 6.905, 0.293], [5.465, 6.709, 6.031], [2.432, 9.489, 2.151], [2.676, 6.936, 10.21], [4.34, 1.391, 8.821], [3.076, 8.667, 6.917], [8.575, 4.508, 5.466], [4.811, 7.187, 2.209], [6.687, 1.09, 0.511], [6.048, 6.961, 9.359], [5.762, 4.213, 3.759], [6.368, 3.768, 7.959]], "O": [[6.414, 5.584, 2.193], [8.094, 3.213, 6.936], [0.511, 9.501, 2.918], [1.674, 5.166, 3.953], [4.956, 7.976, 7.783], [7.713, 2.767, 1.477], [8.725, 10.161, 4.515], [9.549, 5.585, 6.819], [2.521, 3.362, 0.576], [9.143, 7.992, 2.073], [2.062, 7.905, 8.51], [2.368, 0.781, 1.394], [8.451, 0.425, 10.34], [5.667, 1.969, 7.24], [1.644, 10.088, 7.332], [4.585, 5.909, 4.109], [10.087, 8.87, 10.506], [7.916, 0.351, 7.35], [1.798, 5.236, 8.99], [4.45, 3.455, 8.848], [2.398, 1.359, 9.335], [5.84, 0.073, 9.368], [1.558, 8.217, 5.407], [6.934, 5.921, 7.633], [7.423, 10.215, 1.899], [8.96, 5.335, 1.967], [2.075, 2.917, 3.093], [10.192, 1.21, 1.561], [1.238, 3.92, 6.727], [5.084, 4.628, 6.531], [0.154, 3.565, 1.3], [6.161, 0.298, 5.286], [0.085, 0.43, 9.139], [10.004, 1.53, 6.75], [9.868, 8.876, 6.886], [4.802, 2.024, 0.193], [9.994, 1.845, 4.237], [6.162, 4.861, 9.916], [6.943, 8.188, 6.108], [4.102, 5.835, 9.115], [4.255, 8.225, 5.245], [7.609, 6.757, 0.11], [4.772, 7.513, 0.216], [9.281, 4.921, 9.925], [3.804, 0.316, 3.849], [3.206, 2.387, 7.202], [0.952, 6.263, 0.738], [4.478, 2.843, 4.414], [9.185, 7.222, 4.758], [1.952, 1.421, 5.467], [2.829, 7.545, 2.819], [4.518, 9.225, 2.135], [6.427, 8.013, 3.231], [4.225, 10.4, 7.209], [7.547, 3.006, 4.287], [7.406, 8.399, 8.593], [3.23, 6.335, 6.536], [0.054, 2.844, 9.022], [7.067, 5.635, 4.799], [7.401, 2.675, 9.507], [5.725, 1.181, 2.388], [9.968, 4.26, 4.134], [2.226, 8.744, 0.387], [10.041, 7.054, 8.804], [3.422, 5.66, 1.231], [4.86, 3.678, 2.061]], "Zr": [[10.27, 8.899, 4.728], [3.797, 1.904, 2.399]]}}, "run_times": ["melt and quench on the learned potential PET-MAD-S 1.6, 4 runs (99 atoms): 4,427 to 6,131 s each on 4 vCPUs (AMD EPYC).", "r²SCAN+rVV10 relaxation in VASP, 6 runs (99 atoms): 254 to 1,139 s each on 16 vCPUs (AMD EPYC, Intel Xeon).", "r²SCAN response to a field in VASP, 4 runs (99 atoms): 843 to 1,996 s each on 16 vCPUs (AMD EPYC, Intel Xeon).", "r²SCAN+rVV10 force constants in VASP, 4 runs (99 atoms): 534 to 1,005 s each on 16 vCPUs (AMD EPYC, Intel Xeon).", "r²SCAN+rVV10 elastic constants in VASP, 6 runs (99 atoms): 823 to 1,295 s each on 16 vCPUs (AMD EPYC, Intel Xeon).", "HSE06 levels in VASP, 4 runs (99 atoms): 173 to 1,068 s each on 16 vCPUs (AMD EPYC, Intel Xeon).", "r²SCAN optical spectrum in VASP, 4 runs (99 atoms): 512 to 818 s each on 16 vCPUs (AMD EPYC, Intel Xeon).", "melt and quench on the learned potential PET-MAD-S 1.6 (with VASP's single points, to correct its pressure), 2 runs (99 atoms): 7,315 to 7,684 s each on 4 vCPUs (AMD EPYC)."]}